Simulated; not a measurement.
{"formula": "Rb2NbSe2S", "space_group": "C2/m", "property": "refractive index and optical absorption", "method": {"name": "r²SCAN+rVV10 by independent particles, moved to HSE06's gap, without excitons, local fields, phonons or spin–orbit coupling", "program": "dft", "known_error": "In our tests on 54 crystals with direct gaps over 1.2 eV, it missed the refractive index measured below the gap by 3% on average, while Abbe numbers were about a quarter too high, and absorption near the edge was often only half the measured."}, "notes": ["The onsets share the error of HSE06's gap. In our tests on 150 semiconductors to which it gave 1 to 4 eV, HSE06 missed the measured gap by 0.3 eV on average, and was up to about 1 eV too narrow in ionic ones.", "Coordinates of k are in the reciprocal axes of the conventional cell."], "caution": "Some of these results are doubtful; see the notes after them.", "values": {"refractive_index_at_long_wavelengths": 2.14, "electronic_permittivity": 4.59, "refractive_index_at_589_nm": 2.35, "refractive_index_at_589_nm_by_polarisation": {"along b": 2.14, "at 4° from a": 2.39, "nearly perpendicular to the ab plane": 2.49}, "birefringence_at_long_wavelengths": 0.24, "birefringence_at_589_nm": 0.35, "abbe_number": null, "onset_of_direct_absorption_at_1_per_μm_eV": 2.07, "onset_above_band_gap_eV": 0.27, "onset_of_direct_absorption_at_10_per_μm_eV": 3.36, "direct_absorption_at_589_nm_per_μm": 1.9, "efficiency_of_an_ideal_solar_cell_0.5_μm_thick_by_direct_absorption_percent": 14.5}, "structure": {"cell": {"a": 14.048, "b": 7.182, "c": 10.07, "beta": 126.86}, "sites": [["Rb", "4i", 0.0831, 0, 0.3522], ["Rb", "4i", 0.2908, 0, 0.1807], ["Nb", "4i", 0.3921, 0, 0.8324], ["Se", "4i", 0.1976, 0, 0.771], ["Se", "4i", 0.3946, 0, 0.5957], ["S", "4g", 0, 0.2384, 0]], "relaxed_in": "r²SCAN+rVV10", "starting_structure": "a calculated one from the Open Quantum Materials Database"}, "ground_state": {"method": "r²SCAN+rVV10", "program": "dft", "energy_above_hull_meV_per_atom": 34, "magnetic_order": "none"}, "notes_on_the_results": {"notes": ["Every transition is moved up by 0.72 eV, which makes the least direct gap 2.07 eV, as in HSE06. The band gap in HSE06 is 1.81 eV, and without phonons nothing is absorbed between the two.", "The transition across r²SCAN+rVV10's least direct gap, at a point near k = (0, 0.42, 0), is forbidden or nearly so: its Kane energy 2|p|²/m is under 0.01 eV. The first transition at that point whose mean Kane energy is 1 eV or more lies 1.51 eV higher.", "Some polarisation reaches 1 per μm at 2.07 eV, and at 2.54 eV all of them do, a spread of 0.47 eV. The first polarisation lies nearly perpendicular to the ab plane and the last along b, 90° apart. In between, the strongest absorption falls back to 0.89 per μm, at 2.28 eV.", "Up to 9 eV, the mean ε₂, smoothed by 0.1 eV, has 5 peaks, of which the lowest in energy and the most prominent are 0.49 at 2.5 eV, 4.3 at 3.6 eV, 7.6 at 4.5 eV and 4.9 at 6.8 eV.", "Light of 589 nm lies above the direct gap, so the index there is the real part of a complex one, which we haven't tested and which can change fast with the wavelength. The mean index rises by 0.0794 from 656 to 486 nm, for an Abbe number of 16.9, which doesn't count, since the crystal absorbs at or near those wavelengths.", "Sunlight (AM1.5G) offers 19.5 mA/cm² above the band gap of 1.81 eV, of which a film 500 nm thick on a mirror, with no reflection at its front, absorbs 10.6 by direct transitions. With only the radiative loss of a perfect absorber with that gap, a film's efficiency would be 14.5%.", "The remaining notes are on the crystal's structure and ground state.", "At its size, the gap in r²SCAN+rVV10 is typically 20 to 40% too narrow, by our tests, and can be under half the real one."]}, "run_times": {"this_property": ["HSE06 single point with band energies (12 atoms, 45 k-points, bands at 7 k-points): 42 s on 16 vCPUs (Intel Xeon).", "r²SCAN+rVV10 single point with independent-particle optics (12 atoms, 45 k-points, 149 bands, k·p interpolation between the k-points): 2.3 min on 4 vCPUs (Intel Xeon).", "r²SCAN+rVV10 single point with independent-particle optics (12 atoms, 45 k-points, 1 k-point for the optics, 31 empty bands): 97 s on 4 vCPUs (Intel Xeon).", "Together these used 27 vCPU-minutes."]}}